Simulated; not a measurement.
{"formula": "CaMnSiO4(OH)", "space_group": "P2_12_12_1", "property": "band gap", "method": {"name": "HSE06, without phonons or spin–orbit coupling", "program": "dft", "known_error": "In our tests on 44 magnetic insulators of 3d metals, HSE06 missed the measured gap, mostly an edge of absorption, by 0.7 eV on average, and was usually too wide."}, "notes": ["The least direct gap is taken within one spin.", "Excitations within a partly filled d shell can absorb light far below this gap.", "Coordinates of k are in the reciprocal axes of the conventional cell.", "The remaining notes are on the crystal's structure and ground state.", "r²SCAN+U can choose the wrong magnetic order, or give one to a crystal that really has none."], "structure": {"cell": {"a": 5.856, "b": 7.237, "c": 8.714}, "sites": [["Ca", "4a", 0.0203, 0.1224, 0.3222], ["Mn", "4a", 0.2468, 0.2567, 0.9966], ["H", "4a", 0.0259, 0.9277, 0.9757], ["Si", "4a", 0.0114, 0.6315, 0.8185], ["O", "4a", 0.0024, 0.1071, 0.0591], ["O", "4a", 0.0096, 0.9566, 0.5643], ["O", "4a", 0.0793, 0.7992, 0.9408], ["O", "4a", 0.2271, 0.1599, 0.7751], ["O", "4a", 0.2382, 0.6236, 0.7092]], "relaxed_in": "r²SCAN+U (U = 1.7 eV on Mn)", "starting_structure": "a measured one from the Crystallography Open Database"}, "values": {"band_gap_eV": 2.91, "gap_type": "indirect", "valence_top_at": "Γ", "conduction_bottom_at": "zone-boundary point k = (0.5, 0, 0.5)", "least_direct_gap_eV": 3.14, "least_direct_gap_at": "zone-boundary point k = (0.5, 0, 0.5)", "sizes_of_the_largest_moments_within_atomic_spheres_μB": {"Mn": 3.29}}, "ground_state": {"method": "r²SCAN+U", "program": "dft", "energy_above_hull_meV_per_atom": 0, "band_gap_eV": 1.41, "magnetic_order": "ferromagnetic"}, "notes_on_the_results": {"notes": ["Both edges belong to the majority spin.", "The remaining notes are on the crystal's structure and ground state.", "The gap depends on the magnetic order: on the k-points of the final runs in r²SCAN+U, an order with opposed spins at +1.3 meV per Mn has a gap about 0.3 eV wider than the given order's."]}, "run_times": {"this_property": ["HSE06 single point with band energies (36 atoms, 24 k-points, bands at 4 k-points, spin-polarised): 73 s on 16 vCPUs (AMD EPYC)."]}}